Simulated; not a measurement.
{"property": "binding energies and charge levels of a defect pair", "host": "wurtzite GaN", "formula": "GaN", "space_group": "P6_3mc", "defect": "Ca on a site of Ga next to an interstitial Be", "symbol": "Ca_Ga–Be_i", "method": "The defects' values and the gaps are calculated by DFT, and not measured. The main ones are the hybrid HSE06's, with r²SCAN's beside them where those were obtained. The program is the DFT code, a plane-wave PAW code, at 420 eV, with one mean-value k-point in each supercell. In every functional the cell is held at r²SCAN's lattice, and the host's sites and the distances between them are r²SCAN's. At each charge r²SCAN relaxed many starts in the small cell (sites, bonds made or broken, spins and random moves), and the best of those in the main cell. HSE06 then relaxed the best few at the charges that might be stable, with further starts where a carrier might settle on one atom. Charged cells have Kumagai and Oba's correction (Phys. Rev. B 89, 195205), by our own code, with the static permittivity. Band edges are the perfect crystal's in the same functional, a hybrid's from a coarse mesh plus r²SCAN's change to a fine one, and they aren't shifted to the measured gap. As a check of the size, r²SCAN's lowest structures were relaxed again in the large cell. There is no spin–orbit coupling, dispersion term or vibrational energy. Each run's spin is collinear and fixed. Open shells with no net spin were tried only on dangling bonds in a covalent crystal, or where some moments had turned over by themselves. Holes on separate anions were mostly tried only with parallel spins, so their net spin is undecided.", "known_error": "Against 60 measured levels of pairs, most of them in Si and none a deep one in an oxide, this method's HSE06 missed by 0.09 eV on average and by at most 0.42, so close levels or spins may be in the wrong order, and 14 of the 60 came out metastable or at or beyond a band's edge. Against 18 measured binding energies HSE06 missed by 0.21 eV on average and by at most 0.74, nearly always binding too strongly. Other functionals' values weren't checked against measurements. Levels in wide-gap oxides and nitrides are probably less sure, since they move with the share of exact exchange. The large cell moved about 95% of r²SCAN's levels and bindings by 0.09 eV or less, though it tends to move a layered host's further. Searching 61 defects again, with three times the random moves, found a lower state in HSE06 for 5 of them, by 0.2 to 0.5 eV, and at 7 of 183 stable charges.", "definitions": "The two parts are nearest neighbours of their kinds of site, and an interstitial lies beside its partner or on an atom beside it. A binding energy is the separate parts' energy less the pair's, so it's positive where they attract. At a fixed charge the parts share it in the cheapest way that their counted states allow, which may leave a hole (h⁺) or an electron (e⁻) to the crystal. At a given Fermi level each has its own stable charge, and electrons come and go at that level. A neutral defect is the lowest of its neutral state and its charged ones with their carriers given to the crystal, at the band's edge or self-trapped. Each charge has the lowest sites, shape and spin that were found for it, so a level may join states on unlike sites. Levels are thermodynamic. Stable charges, structures and unlabelled values are HSE06's. A level at or just beyond an edge is of a localised state, and may lie inside the real gap, above all where HSE06's is too narrow. Another functional's values are for the same charges, from its own valence band, and may lie outside its own gap. They're left out where no such state was obtained in it, or its lowest isn't counted. A state isn't counted if a carrier has over 30% of its weight spread on the far half of the atoms, so shallow, hydrogen-like levels are missing, and such a donor or acceptor shows as charged across the gap. Nor is one in which the host breaks down at an extreme charge, by joining its anions with more holes than the parts bring or by further atoms leaving their sites, though most that have a milder charge's shape do count, as do most pairs with v_O at +2. Such states weren't searched in full. A state's energy is its cell's less the perfect cell's, with its electrons exchanged at the valence band's top and no reservoir for its atoms. Its nearest atoms are in Å from its middle. An atom's moment is the spin in its share of the cell, which can be a neighbour's dangling bond's. A small v is a vacancy.", "notes_with_values_in_HSE06_unless_they_name_another_method": [], "band_gap_eV": {"HSE06": 3.2, "r2SCAN": 2.35}, "binding_energies": {"at_fixed_charge": [{"reaction": "Ca_Ga(-1) + Be_i(+2) → Ca_Ga–Be_i(+1)", "binding_eV": {"HSE06": 1.58, "r2SCAN": 1.56, "r2SCAN_in_the_large_cell": 1.54}}], "by_fermi_level_in_HSE06": [{"fermi_level": "the valence band's top", "reaction": "Ca_Ga(+1) + Be_i(+2) + 2 e⁻ → Ca_Ga–Be_i(+1)", "binding_eV": {"HSE06": 1.06}}, {"fermi_level": "mid-gap", "reaction": "Ca_Ga(-1) + Be_i(+2) → Ca_Ga–Be_i(+1)", "binding_eV": {"HSE06": 1.58}}, {"fermi_level": "the conduction band's bottom", "reaction": "Ca_Ga(-1) + Be_i(+2) → Ca_Ga–Be_i(+1)", "binding_eV": {"HSE06": 1.58}}], "between_neutral_defects_in_HSE06": {"binding_eV": {"HSE06": 4.29}, "with_their_carriers_in_the_crystal": ["Ca_Ga–Be_i(+1)", "Be_i(+2)"]}}, "stable_charges_in_HSE06": [1], "charge_transition_levels": [], "parts_alone": {"Ca_Ga": {"stable_charges_in_HSE06": [1, 0, -1], "charge_transition_levels": [{"transition": "(+1/0)", "above_valence_band_eV": {"HSE06": 0.03}, "below_conduction_band_in_HSE06_eV": 3.17}, {"transition": "(0/-1)", "above_valence_band_eV": {"HSE06": 0.49, "r2SCAN": 0.16, "r2SCAN_in_the_large_cell": 0.16}, "below_conduction_band_in_HSE06_eV": 2.71}]}, "Be_i": {"stable_charges_in_HSE06": [2], "charge_transition_levels": []}}, "states": [{"method": "HSE06", "charge": 3, "stable_for_fermi_levels_eV": null, "net_spin_μB": 0, "structure": "One Ca lies 0.61 Å from a 4-fold site of Ga, with 5 N at 2.13 to 2.71 Å and 1 Be at 2.44 Å. One Be lies between the sites, with 3 N at 1.64 to 1.74 Å, 2 Ga at 2.10 to 2.22 Å and 1 Ca at 2.44 Å. Those two atoms are 2.44 Å apart.", "energy_eV": {"HSE06": 1874.327}, "of_which_Kumagai_Oba_correction_eV": 1.455}, {"method": "HSE06", "charge": 2, "stable_for_fermi_levels_eV": null, "net_spin_μB": 1, "structure": "One Ca lies on a 4-fold site of Ga, with 4 N at 2.19 to 2.29 Å. One Be lies between the sites, with 3 N at 1.60 to 1.67 Å and 5 Ga at 2.21 to 2.54 Å. Those two atoms are 3.87 Å apart. Its largest moments, in μB, are 0.76 on N.", "energy_eV": {"HSE06": 1872.661}, "of_which_Kumagai_Oba_correction_eV": 0.773}, {"method": "HSE06", "charge": 1, "stable_for_fermi_levels_eV": [0.0, 3.2], "net_spin_μB": 0, "structure": "One Ca lies on a 4-fold site of Ga, with 4 N at 2.21 to 2.29 Å. One Be lies between the sites, with 3 N at 1.59 to 1.67 Å and 5 Ga at 2.20 to 2.53 Å. Those two atoms are 3.87 Å apart.", "energy_eV": {"HSE06": 1872.493}, "of_which_Kumagai_Oba_correction_eV": 0.242, "nearest_atoms": ["Ca -1.64 0.95 0.41", "Be 1.64 -0.95 -0.41", "N 0.27 -0.16 -0.24", "N 1.55 -2.59 -0.14", "N 3.02 -0.05 -0.14", "Ga 3.29 -1.91 0.68", "N -1.70 3.07 -0.19", "N -3.51 -0.06 -0.19", "N -1.70 0.97 2.66", "Ga 1.53 1.11 0.62", "Ga -0.20 -1.88 0.61", "Ga 3.12 0.08 -2.18", "Ga 1.49 -2.75 -2.18", "Ga -0.08 0.05 -2.18"], "next_state_found": {"method": "HSE06", "higher_by_eV": {"HSE06": 0.58}, "net_spin_μB": 0, "structure": "One Ca lies 0.42 Å from a 4-fold site of Ga, with 4 N at 2.15 to 2.30 Å and 1 Be at 2.43 Å. One Be lies between the sites, with 3 N at 1.68 to 1.70 Å, 4 Ga at 2.27 to 2.61 Å and 1 Ca at 2.43 Å. Those two atoms are 2.43 Å apart."}}], "search": {"charges_tried": [-1, 0, 1, 2, 3], "r2SCAN_relaxations_in_the_small_cell": 320, "r2SCAN_relaxations_in_the_main_cell": 25, "HSE06_relaxations": 6}, "host_crystal": {"lattice": "relaxed in r²SCAN", "primitive_cell_Å": ["3.1830 0.0000 0.0000", "-1.5915 2.7566 0.0000", "0.0000 0.0000 5.1833"], "atoms_Å": ["Ga 0.0000 1.8377 0.0001", "Ga 1.5915 0.9189 2.5917", "N 0.0000 1.8377 1.9530", "N 1.5915 0.9189 4.5447"], "static_permittivity_in_r2SCAN_xx_yy_zz": [9.6, 9.6, 10.6], "supercells": {"small": {"atoms": 72, "nearest_image_Å": 9.9}, "main": {"atoms": 156, "nearest_image_Å": 12.6, "matrix": [[3, -1, 1], [-2, -3, 2], [1, -2, -2]], "k_point": [0.23, 0.27, 0.25]}, "large": {"atoms": 312, "nearest_image_Å": 16.4}}}, "run_times": ["search of many r²SCAN relaxations, four at a time, in the small cell, 9 runs (72 to 73 atoms): 709 to 1,441 s each on 16 vCPUs (AMD EPYC).", "r²SCAN relaxation, in the main cell, 26 runs: 49 to 264 s each on 8 vCPUs (AMD EPYC).", "HSE06 band edges, in the primitive cell (4 atoms): 11 s on 32 vCPUs (AMD EPYC).", "r²SCAN band edges, in the primitive cell, 2 runs (4 atoms): 6 to 9 s each on 32 vCPUs (AMD EPYC).", "HSE06 relaxation, in the main cell, 7 runs: 6 to 19 s each on one H100.", "r²SCAN relaxation, in the large cell: 58 s on 32 vCPUs (AMD EPYC).", "r²SCAN relaxation, in the large cell, 2 runs: 6 to 10 s each on one H100."]}